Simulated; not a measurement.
{"formula": "ErMnSi", "space_group": "Pnma", "property": "magnetic moments under pressure", "method": {"name": "r²SCAN, from cells of slightly less and more volume with the shape and atoms relaxed, at 0 K", "program": "our DFT code", "known_error": "In our tests of r²SCAN on three strongly magnetic metals, the net moment's fall with pressure was within 12% of the measured one in two of them, but three times too small in YFe₂, and in 29 crystals whose d ln m/d ln V was 1 or more, another meta-GGA found no magnetic order in half, and typically differed by a factor of two in the rest; none of those tests used our PAW files with 4f in the core."}, "notes": ["r²SCAN can give V, Cr or Mn moments that are too large, or that the real metal lacks, and may then make it far too soft. In one test, on ten metals in which a third or more of the atoms were of those elements and had at least 1 μB, three bulk moduli were 24 to 43% below the measured ones, and the rest within 18%.", "The remaining notes are on the crystal's structure and ground state.", "Er is calculated as trivalent, with its 4f electrons held in the core, so their moment and levels are left out. Its PAW file is pslibrary's, regenerated with an added f projector that was set by agreement with VASP.", "A non-collinear magnetic order, of which none was calculated, may be lower.", "r²SCAN can give a metal moments that are too large, or that the real one lacks, and can choose the wrong order.", "r²SCAN's large moments on Mn made several metals' volumes over 5% too large in our tests."], "caution": "The crystal's structure or ground state is in some doubt; see the notes after the results.", "values": {"log_moment_slope_with_log_volume": 0.73, "hydrostatic_bulk_modulus_GPa": 87.9}, "structure": {"cell": {"a": 6.892, "b": 4.083, "c": 7.892}, "sites": [["Er", "4c", 0.0188, 0.25, 0.184], ["Mn", "4c", 0.1454, 0.25, 0.563], ["Si", "4c", 0.2777, 0.25, 0.8848]], "relaxed_in": "r²SCAN", "starting_structure": "a calculated one from the Materials Project"}, "ground_state": {"method": "r²SCAN", "program": "our DFT code", "energy_above_hull_meV_per_atom": 0, "magnetic_order_without_4f_moments": "antiferromagnetic"}, "notes_on_the_results": {"notes": ["With 2% less and more volume (steps of 0.02 in ln V), and the shape and atoms relaxed, in the same magnetic order, the pressure changes by +1.83 and −1.69 GPa, which is a bulk modulus of 87.9 GPa. Each 1% of volume changes a by 0.30%, b by 0.25% and c by 0.45%.", "The integral of the spin density's size, which is 1.42 μB per atom, changes by −1.49% when squeezed and by +1.43% when stretched, so d ln m/d ln V is 0.73.", "The remaining notes are on the crystal's structure and ground state.", "Learned potentials relaxed some other structures of this formula and put them higher, and DFT didn't calculate them, so one may still be lower."]}, "run_times": {"this_property": ["Our DFT code, r²SCAN relaxation in a fixed cell, 6 runs (12 atoms, 400 k-points, spin-polarised): from 61 s (1 step) to 1.8 min (4 steps) on 16 vCPUs (AMD EPYC), summing to 8.6 min."]}}